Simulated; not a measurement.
{"step": "the O vacancy + H₂ → 2 H on its cations", "site": "a vacancy of O", "place": "0.3 Å into the amorphous Al₂O₃ from interface 1, the upper (110) face of In₀.₅Ga₀.₅As under Al₂O₃", "stack": "Al₂O₃ on In₀.₅Ga₀.₅As(110)", "series": ["the reactions of one O vacancy (at O114, a vacancy of O) in a stack of Al₂O₃ on In₀.₅Ga₀.₅As(110), by the reagent"], "model": "The clean cell has 262 atoms and is 11.8 × 12.5 Å in the plane. It repeats 18 Å of In₀.₅Ga₀.₅As and 12 Å of amorphous Al₂O₃, with no vacuum. The cell is a periodic stack of 18 Å of In₀.₅Ga₀.₅As(110), at its own r²SCAN lattice in the plane, and 12 Å of amorphous Al₂O₃, of about 3.2 g/cm³. The alloy is ordered, with In and Ga in alternate (110) planes, and Ga in the outer ones. The channel's two faces have 8 Ga–O, 4 As–Al, 2 Ga–H and 2 As–H bonds. The film has just enough oxygen to close every shell. The learned potentials NEP89 and PET-MAD melted the film and cooled it over about 110 ps, with restraints that kept the faces' chosen bonds, the layers and a small dipole, and kept it from crystallising. It was chosen from several such quenches for a clean gap and a weak field in the channel, in r²SCAN. r²SCAN made and undid 12 defects in it, to let it settle, and relaxed its atoms and its period. A real interface has many local structures, and this is only one model. Its faces' As was allowed to bond to the film's metal but not to O, which sets a large dipole. Six As and two Ga atoms there are threefold. In HSE06 the film's bands, and probably its defects' levels with them, lie 1.5 eV lower against the channel than on a cation-terminated (001) face, and the barrier for electrons is 1.2 eV in place of 2.8. Measured barriers are nearer the latter.", "method": "Plane-wave PAW DFT in our DFT code, with waves that fade out about a cutoff of 510 eV and end at 561, the one k-point (¼, ¼, ¼) and 0.01 eV of Gaussian smearing. A model of springs sketched routes for this step, with its possible partners and the sides from which they meet. A learned potential followed those, and proposed 2 routes. The meta-GGA r²SCAN took a single point at each one's top, and relaxed the ends of each, with all atoms free in a fixed lattice. It ran a climbing-image nudged elastic band of five inner images on 1 of them. The screened hybrid HSE06 then relaxed that route's ends and band again. The values in the double range-separated hybrid HISS are single points on HSE06's structures. The values in r²SCAN+rVV10 and the GGA RPBE are single points on r²SCAN's structures. The periodic images of each stage's fitted dipole are removed by this study's own model of layered dielectrics. Every functional's start, top and end were solved with a search for lower electronic states. This is one step at one site of one model, and another mechanism can be lower. The energies have no vibrations, tunnelling or temperature.", "known_errors": "Against 10 measured activation energies of H₂'s reaction with dangling bonds and of the H's loss, with zero-point terms, HSE06 was 0.35 eV off on average (16% of their size). That missed our marks, but beat predicting no change between like cases. The others' mean misses were: HISS 0.36 eV (17%), r²SCAN 0.39 eV (18%). At the Si and Ge of a channel, its barriers counted from H₂ in the gas were on average 0.33 eV too low (21%), and its energies to free an H atom 0.48 eV too high (18%). Some of the measured barriers count from H₂ dissolved in the oxide, which could move that first error by 0.1 eV (6%) either way. Those are all in Si, SiGe, SiC or SiO₂, and no other material's, passivant's or step's energy was checked. In 162 cases drawn at random, a wider search from another seed found a top over 0.1 eV lower in r²SCAN for 11, by up to 1.05 eV (65% of its barrier). In 124 cases, VASP's r²SCAN barrier on the same structures differed by 0.01 eV on average (0.9%). A site alone was relaxed once from the clean stack's structure, with no search for lower forms. ", "notes": ["The two paths differ in whether Ga104–O193 and Ga106–Al238 change, so some of the functionals' spread may come from that."], "conventions": "The reaction energy is the end's less the start's. Each is this route's own local minimum, with the reactants or the products side by side, and their lowest form can lie well under it. Atoms keep their numbers in the clean stack, but for added ones and the site's own H, which follow those, and z runs across the layers. Each near atom is given in one periodic image, so a bond may cross the cell's edge. An IAO charge is an atom's charge in our DFT code's intrinsic atomic orbitals.", "bonds_in_HSE06": {"broken": ["Ga106–Al189", "Al234–O245", "H263–H264"], "formed": ["Ga106–H264", "Al189–H263", "Al189–H264", "Al238–H263"]}, "barrier_eV": {"HSE06": 0.71, "HISS": 0.75}, "reverse_barrier_eV": {"HSE06": 1.38, "HISS": 1.62}, "reaction_energy_eV": {"HSE06": -0.67, "HISS": -0.86}, "agreement_of_the_functionals": {"spread_of_the_barrier": "0.09 eV, or 13% of HSE06's barrier", "all_give_the_reaction_energy_one_sign": true}, "paths": {"HSE06": {"distance_along_it_angstrom": [0.0, 0.74, 1.55, 2.46, 3.57, 4.59, 5.63], "uncorrected_energy_eV": [0.0, 0.05, 0.3, 0.71, -0.49, -0.56, -0.66], "lengths_angstrom": {"Ga106–Al189": [2.8, 2.8, 2.76, 2.84, 3.26, 3.25, 3.23], "Ga106–H263": [3.35, 3.37, 3.17, 2.89, 3.06, 2.99, 3.04], "Ga106–H264": [3.22, 2.91, 2.52, 2.14, 1.84, 1.74, 1.71], "Al189–H263": [3.91, 3.82, 3.42, 2.98, 3.16, 2.36, 1.83], "Al189–H264": [3.5, 3.24, 2.74, 2.11, 1.66, 1.66, 1.72], "Al234–O245": [2.17, 2.19, 2.19, 2.18, 2.18, 2.29, 2.68], "Al238–H263": [2.35, 2.24, 2.04, 1.72, 1.59, 1.58, 1.61], "H263–H264": [0.76, 0.76, 0.78, 1.01, 2.12, 2.05, 2.0]}}}, "rates": {"about": "Estimates as (kT/h) exp(−barrier/kT), with any zero-point term above, and with no entropy or tunnelling. They are for atoms that already lie as at that end, so the supply of a reactant isn't in them. A barrier under 0.15 eV has none, nor has a path with no top between its ends, or an end that is held or that lies over a dip. The isotope ratio is from the harmonic partition functions of the modes above. An error of 0.1 eV is a factor of 18 at 125 °C, and of 6 at 400 °C.", "forward at 125 °C": {"log10_per_second": {"HSE06": 4.4, "HISS": 3.9}, "spread_in_decades": 1.1, "rate_over_that_with_D_for_every_moving_H": 2.5}, "forward at 400 °C": {"log10_per_second": {"HSE06": 8.1, "HISS": 7.8}, "spread_in_decades": 0.7, "rate_over_that_with_D_for_every_moving_H": 2.2}, "reverse at 125 °C": {"log10_per_second": {"HSE06": -3.5, "HISS": -6.5}, "spread_in_decades": 5.8, "rate_over_that_with_D_for_every_moving_H": 2.2}, "reverse at 400 °C": {"log10_per_second": {"HSE06": 3.4, "HISS": 1.6}, "spread_in_decades": 3.5, "rate_over_that_with_D_for_every_moving_H": 1.7}}, "electrons_in_HSE06": {"gap of In₀.₅Ga₀.₅As, eV": 0.52, "start": {"iao_charges": {"H263": -0.01, "H264": 0.05, "Al189": 1.03, "Al238": 1.11, "Ga106": 0.01}}, "top": {"iao_charges": {"H263": -0.1, "H264": 0.05, "Al189": 1.0, "Al238": 1.18, "Ga106": 0.06}}, "end": {"iao_charges": {"H263": -0.22, "H264": -0.19, "Al189": 1.15, "Al238": 1.19, "Ga106": 0.22}}}, "ends_in_HSE06": {"start": [{"atom": "H263", "bonds_angstrom": {"H264": 0.759}}, {"atom": "H264", "bonds_angstrom": {"H263": 0.759}}, {"atom": "Al189", "bonds_angstrom": {"O193": 1.691, "O231": 1.762, "O187": 1.924, "Ga106": 2.804}, "bond_angles_degrees": [98.3, 98.7, 100.4, 102.7, 110.1, 141.1]}, {"atom": "Al238", "bonds_angstrom": {"O155": 1.748, "O262": 1.863, "O232": 1.913, "O187": 1.953}, "bond_angles_degrees": [79.0, 80.5, 80.7, 98.7, 134.2, 150.2]}, {"atom": "Ga106", "bonds_angstrom": {"As95": 2.496, "As105": 2.524, "As108": 2.656, "Al189": 2.804}, "bond_angles_degrees": [85.9, 105.7, 108.9, 110.6, 114.9, 129.3]}], "end": [{"atom": "H263", "bonds_angstrom": {"Al238": 1.607, "Al189": 1.83}, "bond_angles_degrees": [99.9]}, {"atom": "H264", "bonds_angstrom": {"Ga106": 1.706, "Al189": 1.723}, "bond_angles_degrees": [140.7]}, {"atom": "Al189", "bonds_angstrom": {"O193": 1.686, "H264": 1.723, "O231": 1.77, "H263": 1.83, "O187": 1.982}}, {"atom": "Al238", "bonds_angstrom": {"H263": 1.607, "O155": 1.738, "O262": 1.867, "O232": 1.87, "O187": 1.906}}, {"atom": "Ga106", "bonds_angstrom": {"H264": 1.706, "As95": 2.45, "As105": 2.455, "As108": 2.647}, "bond_angles_degrees": [86.1, 98.9, 107.6, 117.2, 119.5, 123.9]}]}, "near_atoms_in_HSE06_angstrom": {"start": {"H264": [0.76, -1.46, -0.2], "H263": [0.21, -1.95, 0.0], "Al238": [-0.75, -0.38, 1.47], "Al189": [0.46, 1.85, 0.89], "Ga106": [-1.3, 0.86, -1.06], "O187": [-0.43, 1.25, 2.49], "O262": [-2.45, 0.39, 1.45], "O232": [0.82, -0.92, 2.41], "O231": [2.12, 1.68, 1.45], "As108": [-2.79, -1.34, -1.02], "O155": [-1.72, -1.81, 1.72], "As102": [2.98, -0.83, -1.11], "As95": [-0.13, 0.85, -3.26], "O193": [0.03, 3.48, 0.82], "Ga107": [-1.45, -3.43, -1.24], "In90": [1.59, -1.08, -3.27], "Al168": [-2.4, 1.72, 2.53], "Al148": [0.69, 0.48, 3.72], "Al163": [-3.45, -1.04, 1.4], "Al172": [3.21, 0.62, 2.26], "O115": [-0.53, -3.97, 0.69], "Al258": [2.15, -2.08, 2.69], "As105": [-2.58, 3.01, -0.74], "Al243": [-1.5, -3.45, 2.06], "As99": [3.07, 2.96, -1.32], "In88": [1.45, 2.9, -3.35], "Al153": [3.47, 3.12, 1.05], "O245": [2.07, -3.77, 2.2], "O184": [-0.06, -0.6, 4.94], "O227": [-2.73, 1.0, 4.16], "Al147": [0.72, 4.8, 1.76], "Al234": [0.87, -5.03, 0.91], "O180": [2.49, 4.32, 2.07]}, "top, those over 0.1 Å from the start": {"H264": [0.0, 0.0, 0.0], "H263": [0.05, -1.0, 0.14], "Al238": [-0.73, -0.55, 1.61], "Ga106": [-1.37, 1.15, -1.18], "O187": [-0.35, 1.13, 2.46], "O262": [-2.35, 0.34, 1.42], "O232": [0.81, -1.06, 2.54], "As108": [-2.75, -1.19, -1.04], "O155": [-1.81, -1.9, 1.81], "As102": [2.89, -0.84, -1.06], "As95": [-0.16, 0.95, -3.34], "O193": [-0.04, 3.46, 0.95], "Ga107": [-1.38, -3.25, -1.21], "As105": [-2.65, 3.23, -0.75]}, "end, those over 0.1 Å from the start": {"H264": [-0.1, 1.44, -0.65], "H263": [0.35, -0.09, 0.57], "Al238": [-0.65, -0.52, 1.75], "Al189": [0.53, 1.69, 0.93], "Ga106": [-1.57, 1.12, -1.45], "O187": [-0.31, 1.14, 2.64], "O262": [-2.25, 0.39, 1.46], "O232": [0.77, -1.16, 2.79], "O231": [2.22, 1.61, 1.45], "As108": [-2.79, -1.2, -1.07], "As102": [2.75, -0.92, -1.08], "As95": [-0.22, 0.91, -3.49], "O193": [-0.08, 3.26, 1.07], "Ga107": [-1.45, -3.3, -1.26], "In90": [1.47, -1.06, -3.29], "Al168": [-2.25, 1.7, 2.58], "Al148": [0.77, 0.44, 3.9], "Al163": [-3.36, -0.99, 1.39], "Al172": [3.32, 0.64, 2.36], "Al258": [2.29, -2.11, 2.85], "As105": [-2.79, 3.15, -0.83], "As99": [2.96, 2.93, -1.32], "O245": [2.26, -3.74, 2.34], "O184": [0.0, -0.6, 5.13], "Al147": [0.65, 4.67, 1.76], "Al234": [0.72, -5.24, 0.74]}}, "run_times": ["r²SCAN relaxation in our DFT code (262 atoms): 150 s on 16 vCPUs (AMD EPYC).", "r²SCAN single point with a search for lower states in our DFT code, 5 runs (261 to 263 atoms): 125 to 304 s each on 32 vCPUs (AMD EPYC, Intel Xeon).", "sketches of the reaction's routes from a model of springs: 4 s on 2 vCPUs (AMD EPYC).", "searches for saddles and their ends with a learned potential, and not DFT (263 atoms): 52 s on one shared H100.", "r²SCAN single point in our DFT code, 2 runs (263 atoms): 72 to 127 s each on 16 vCPUs (AMD EPYC, Intel Xeon).", "r²SCAN relaxation of a reaction's end in our DFT code, 5 runs (261 to 263 atoms): 232 to 455 s each on 16 vCPUs (AMD EPYC, AMD EPYC 9755, Intel Xeon).", "r²SCAN elastic band in our DFT code (263 atoms): 1,285 s on 32 vCPUs (AMD EPYC).", "HSE06 relaxation in our DFT code (262 atoms): 30 s on one H200.", "HSE06 single point with a search for lower states in our DFT code (262 atoms): 59 s on one H200.", "HSE06 relaxation of a reaction's end in our DFT code, 3 runs (261 to 263 atoms): 427 to 779 s each on 32 vCPUs (Intel Xeon).", "HSE06 elastic band in our DFT code (263 atoms): 160 s on one H100.", "HSE06 single point with a search for lower states in our DFT code, 4 runs (261 to 263 atoms): 55 to 56 s each on one H100.", "HISS single point with a search for lower states in our DFT code, 5 runs (261 to 263 atoms): 71 to 85 s each on one H100.", "RPBE single point with a search for lower states in our DFT code, 5 runs (261 to 263 atoms): 99 to 272 s each on 32 vCPUs (AMD EPYC, Intel Xeon).", "r²SCAN+rVV10 single point with a search for lower states in our DFT code, 5 runs (261 to 263 atoms): 139 to 371 s each on 32 vCPUs (AMD EPYC, AMD EPYC 9755, Intel Xeon).", "r²SCAN displacements of hydrogen in our DFT code, 3 runs (263 atoms): 736 to 1,678 s each on 16 vCPUs (AMD EPYC, Intel Xeon)."]}